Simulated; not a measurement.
{"material": "amorphous Hf₉₅La₅ oxide", "nominal_atomic_percent": {"Hf": 31.93, "La": 1.68, "O": 66.39}, "how_its_cells_were_made": "The learned potential PET-MAD-S 1.6 cooled 6 melts of about 101 atoms (starting temperature 4300 to 4500 K) at 95 to 99 K/ps, with its pressure corrected to DFT's, to 45% of their starting temperature, and then to 300 K in a few ps. VASP, in r²SCAN+rVV10 without spin, then relaxed each glass's atoms and volume at 0 K. Springs kept the hot anions from pairing. So fast a quench leaves more disorder than a real glass has, and the composition may really crystallise or unmix.", "cell": "Number 2 of 6. One cell's values scatter about the glass's.", "atoms_in_the_cell": {"Hf": 32, "La": 2, "O": 67}, "structure": {"method": "A learned potential's quench, last relaxed in r²SCAN+rVV10 by our DFT code.", "cubic_cell_side_angstrom": 10.927, "positions_angstrom": {"Hf": [[9.67, 5.33, 9.71], [4.93, 1.52, 0.94], [2.11, 0.06, 5.56], [4.12, 5.26, 6.76], [1.66, 10.62, 1.83], [2.46, 4.13, 1.84], [7.49, 0.58, 8.13], [10.4, 2.17, 7.72], [7.88, 2.72, 10.51], [0.04, 2.03, 0.41], [7.3, 8.38, 9.89], [4.2, 2.16, 7.98], [9.11, 10.86, 4.94], [5.61, 7.8, 1.69], [2.64, 7.09, 0.48], [5.91, 10.61, 4.11], [1.99, 8.02, 7.97], [5.7, 5.3, 3.68], [1.71, 0.34, 8.9], [3.49, 8.23, 4.21], [0.15, 5.18, 6.73], [3.91, 2.67, 4.3], [2.25, 4.42, 9.39], [0.17, 2.29, 4.1], [4.48, 9.92, 10.27], [10.44, 8.32, 1.06], [7.36, 5.87, 7.76], [0.63, 6.11, 3.5], [5.67, 5.29, 10.62], [5.46, 8.36, 7.13], [9.82, 8.65, 7.77], [8.03, 10.74, 1.32]], "La": [[7.57, 3.11, 5.61], [8.46, 7.3, 4.48]], "O": [[6.95, 6.9, 0.29], [8.74, 7.19, 8.9], [0.84, 1.6, 2.25], [10.75, 1.29, 9.47], [4.41, 7.87, 10.82], [10.19, 7.42, 2.78], [6.63, 7.12, 3.24], [4.32, 0.73, 4.57], [4.88, 9.21, 5.48], [9.08, 1.87, 4.16], [5.97, 3.22, 0.18], [7.19, 7.53, 6.59], [8.99, 1.54, 0.97], [2.29, 2.45, 8.79], [3.27, 0.55, 7.29], [2.39, 9.89, 3.66], [10.55, 10.25, 1.73], [8.05, 10.07, 3.3], [4.68, 6.38, 5.12], [3.8, 10.69, 1.08], [3.62, 2.4, 2.08], [2.91, 9.5, 9.16], [2.05, 2.01, 4.77], [9.06, 0.98, 6.78], [9.62, 3.74, 0.02], [8.4, 9.74, 8.61], [0.18, 0.27, 4.67], [0.5, 9.45, 8.59], [10.47, 6.69, 10.81], [4.26, 4.32, 8.76], [3.94, 3.28, 6.24], [5.87, 9.63, 8.66], [5.85, 3.23, 4.07], [2.13, 5.1, 7.23], [4.46, 1.04, 9.85], [0.81, 4.07, 3.21], [10.74, 3.25, 6.0], [7.2, 0.79, 10.26], [7.13, 10.82, 5.73], [3.85, 7.24, 7.48], [9.14, 5.02, 7.47], [10.3, 5.82, 5.01], [1.98, 6.94, 4.55], [1.4, 3.53, 0.19], [8.74, 9.08, 0.3], [0.19, 4.24, 8.71], [7.54, 4.77, 9.68], [1.53, 8.72, 0.89], [1.53, 5.96, 1.69], [6.09, 1.78, 7.44], [6.32, 0.77, 2.17], [6.3, 9.5, 0.49], [6.09, 4.71, 6.9], [6.03, 6.9, 8.88], [3.7, 7.32, 2.36], [5.53, 5.47, 1.66], [9.56, 9.07, 5.86], [8.46, 2.41, 8.62], [0.79, 0.78, 7.12], [0.2, 7.08, 7.49], [2.22, 9.07, 6.24], [3.59, 4.54, 3.51], [1.58, 0.6, 0.01], [7.52, 5.15, 4.62], [5.11, 9.21, 3.04], [2.05, 6.57, 9.53], [3.48, 5.05, 0.19]]}}, "density": {"method": "The volume that VASP's r²SCAN+rVV10 gave after the learned potential's quench.", "known_error": "It was 4% from the measured density (root mean square) in 45 oxide glasses and dense films.", "g_per_cm3": 8.99}, "thermal_conductivity": {"method": "Calculated by the harmonic theory of Allen and Feldman, in r²SCAN+rVV10 without spin, by our plane-wave PAW DFT code. That relaxed the cell's atoms again at its volume, to 0.003 eV/Å, and found its force constants by perturbation theory, at 500 eV and Γ. They were interpolated to 4×4×4 wavevectors, with the long-ranged forces of the Born charges. A mode's diffusivity sums its couplings to the others by the heat flux, and we gave that sum's delta function a Gaussian's standard deviation of 1.1 meV, which is four spacings of the lower half of the modes. The modes have Bose–Einstein statistics, and the structure is frozen at every temperature. Anharmonicity, the long free paths of sound waves, any electrons' heat and a film's interfaces are left out.", "known_error": "It usually reads low, and it failed its check on films. For about 55 bulk oxide glasses at room temperature, it gave a median 0.8 of the measured value, and 0.65 to 1.1 for eight in ten. About a quarter of those were measured as diffusivities, which we multiplied by our own heat capacities. For 19 oxide and nitride films the median was 0.8 too, but that range was 0.5 to 1.6, and it predicted the changes between one laboratory's films no better than assuming none. In–Zn and In–Ga–Zn oxides read 0.45 to 0.75, and no oxide of Hf or Zr could be checked. Other temperatures are nearly unchecked, and the cold values can be much lower still, as Si₃N₄'s was at 100 K.", "at_300_k_w_per_m_k": 0.821, "along_x_y_and_z_at_300_k_w_per_m_k": [0.864, 0.804, 0.795], "by_temperature_w_per_m_k": {"100 K": 0.412, "150 K": 0.561, "200 K": 0.676, "250 K": 0.76, "300 K": 0.821, "400 K": 0.898, "500 K": 0.941, "600 K": 0.967}}, "dielectric_response": {"method": "Perturbation theory in r²SCAN+rVV10 by our DFT code, on a shifted 2×2×2 mesh, with the ions' part from the harmonic modes at Γ. One soft mode can dominate that part in a cell.", "known_error": "These weren't themselves checked against measurements. In 356 oxide cells both constants were a median 2% above those of a method in VASP, whose static constant erred by about 25% against measured oxides. That one was 1.6 to 1.8 times too high for five of nine films with much La or Zr, and only 0.4 to 0.6 of the four highest measured constants, those of Nb₂O₅, SrTa₂O₆, LaLuO₃ and a bismuth borate.", "electronic_dielectric_constant": 4.28, "static_dielectric_constant": 19.2, "mean_born_charges_e": {"Hf": 5.01, "La": 4.34, "O": -2.52}}, "run_times": ["r²SCAN+rVV10 relaxation, perturbation theory with a field and Allen–Feldman sums in our DFT code (101 atoms): 1,001 s on 16 vCPUs (AMD EPYC)."]}